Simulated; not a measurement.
{"material": "amorphous SiO₂/largely crystalline HfO₂ with an oxide layer of 75% Lu and 25% Ti", "family": "dipole layers between amorphous silica and largely crystalline hafnia", "design": {"dopant": "Lu", "codopant": "Ti", "share": 25}, "added_cations_1e14_per_cm2": {"Lu": 5.44, "Ti": 1.81}, "method": "Learned potentials made this structure. NEP89 quenched the two films, and PET-MAD relaxed them, and then, with every mass set to 25 u, melted the middle of the stack at 5000 K, held it at 3200 K for 4.5 ps, cooled it to 1400 K in 9 ps and then to 100 K, and relaxed it. r²SCAN at 500 eV (PAW, Γ point, dipole correction) then relaxed it for up to 12 steps, towards 0.12 eV/Å. Atoms tagged 0 stayed where the potentials put them, and those tagged 2 moved as one body. The undoped stacks' and crystalline oxides' values were calculated beforehand in the DFT code, with the same PAW files. A threshold shift is the vacuum step of a blank, which is the same stack with a layer of HfO₂, less this stack's.", "check_against_measurements": "This method missed its check: for six elements, differences between mean shifts were 0.32 V off, where 0.25 was allowed and predicting no change gives 0.44. That supports a large change's direction, and not its size. The other quantities are unchecked. No measured shift was compared for Lu. Measured with Ti alone, in other stacks: about +0.25 V for 1 nm of its oxide (Maeng et al., Applied Physics Letters 96, 082905, 2010).", "limits": "There is no silicon channel, gate metal or fixed charge, and the layer was put at the interface by hand. The potentials have no explicit long-range electrostatics. PET-MAD's energies favour large dipoles more than r²SCAN's do, so it probably exaggerates differences between layers. The slab's free faces can set its gap. The melt's height is fixed by an assumed volume for each oxide, which the added thickness mostly repeats.", "note": "This is one small glass. Its step scatters from glass to glass by 0.6 to 1.2 V, depending on the layer, so only the mean of many is a prediction. A state's shares are as the DFT code divides it among the atoms, and another division would give other shares.", "zero_of_the_shifts": "The blank only adds HfO₂ to HfO₂, which should shift nothing, yet its vacuum step lies 0.26 ± 0.05 V from that of the stack with no layer, for an unknown cause. So the zero of these shifts is unsure by about that much, and those from the blank were mostly more negative than the measured ones. This layer's mean shift is negative from the blank and positive from the stack with no layer, so the calculation doesn't show which way it moves a threshold.", "threshold_shift_of_all_cells_V": {"mean": -0.221, "standard_error": 0.071, "cells": 128, "mean_from_the_stack_with_no_layer": 0.044}, "r2SCAN": {"vacuum_step_hafnia_less_silica_eV": -2.132, "slab_gap_eV": 2.709, "highest_filled_state_shares": {"O": 0.94, "Si": 0.03, "Hf": 0.0, "Lu": 0.03, "Ti": 0.0}, "lowest_empty_state_shares": {"O": 0.21, "Si": 0.0, "Hf": 0.04, "Lu": 0.01, "Ti": 0.74}, "threshold_shift_V": 0.307, "largest_force_left_eV_per_angstrom": 0.664, "dopants": {"Lu": {"effective_coordination_number": 5.45, "oxygen_bond_angstrom": 2.221, "share_of_its_oxygens_on_Si": 0.33, "share_of_its_oxygens_on_Hf": 0.59}, "Ti": {"effective_coordination_number": 4.89, "oxygen_bond_angstrom": 1.912, "share_of_its_oxygens_on_Si": 0.0, "share_of_its_oxygens_on_Hf": 0.78}}, "Si_O_Si_bridges": 43, "oxygens_on_one_Si": 10, "O_O_bonds": 0}, "structure_from_the_learned_potentials": {"cell_angstrom": [10.5, 10.5, 29.0], "elements": "O Si O O O O O O Si Si O O O Si O O O Si O O Si O O O Si Si O Si Si Si Si O O O O O O Si Si O Si O Si O O O O O Si Si O O O Si O O O Si O O Si O Si O O Si Si O O O O O Hf O O O Hf O O O O O O O O O Hf O Hf O O O O O O O Hf O O O O O Hf O Hf O O O Hf O Hf Hf Hf O O O Hf O Hf Hf O O O Hf Hf O Hf O Hf O O Hf O O O Hf O Hf Hf Hf O Hf O O O O O O O O Lu Lu O O Ti O Lu Lu Ti O O Lu O O Lu", "tags": "110000110001111101010001101100011000100010010101110001001001010101101000212111222211222212122122111221111212222212121111211221222122111112122111111111111111111111111", "positions_angstrom": [[0.018, 2.42, 10.25], [0.712, 1.269, 9.332], [7.84, 9.416, 5.695], [8.157, 5.403, 7.484], [1.144, 0.239, 5.942], [3.814, 4.537, 5.682], [6.511, 8.426, 10.247], [6.63, 0.722, 9.783], [5.002, 1.686, 6.217], [2.759, 5.348, 6.645], [5.724, 2.92, 5.471], [5.538, 0.304, 13.941], [4.332, 10.001, 9.883], [3.155, 10.4, 10.931], [8.097, 2.917, 11.466], [6.798, 5.15, 11.818], [7.448, 3.324, 8.993], [9.575, 3.505, 11.034], [1.737, 1.59, 8.064], [2.976, 9.236, 15.838], [8.158, 5.497, 5.857], [0.932, 2.723, 5.744], [3.029, 6.828, 6.063], [9.327, 4.736, 9.931], [9.231, 8.404, 11.655], [9.995, 9.21, 8.747], [9.88, 8.656, 10.216], [1.721, 10.136, 15.2], [6.322, 9.556, 6.261], [4.019, 7.942, 6.679], [8.679, 4.283, 8.534], [5.496, 6.013, 9.97], [10.21, 4.19, 12.324], [1.177, 5.092, 6.544], [6.14, 9.698, 7.879], [0.122, 8.522, 5.699], [4.034, 2.301, 14.494], [4.744, 5.787, 8.541], [5.435, 4.437, 5.926], [9.903, 0.354, 8.797], [6.573, 3.547, 11.565], [5.652, 0.36, 5.601], [0.051, 3.935, 6.322], [5.842, 2.746, 12.784], [9.838, 3.474, 7.716], [5.54, 3.05, 10.348], [8.956, 8.503, 7.735], [2.56, 8.967, 11.49], [1.66, 8.483, 12.734], [6.258, 2.197, 9.149], [4.578, 7.365, 8.116], [5.369, 8.294, 5.847], [9.338, 4.465, 5.368], [6.468, 6.823, 11.158], [8.583, 6.984, 5.456], [2.973, 9.179, 6.588], [1.807, 0.569, 10.322], [1.333, 9.26, 6.545], [5.412, 1.902, 7.762], [3.816, 0.914, 12.063], [9.041, 8.372, 6.113], [5.868, 7.482, 12.532], [1.845, 1.586, 6.444], [8.272, 7.055, 11.549], [5.596, 4.886, 7.488], [4.78, 1.598, 13.21], [5.919, 9.737, 9.491], [3.397, 1.702, 6.034], [8.502, 9.535, 12.463], [3.217, 5.222, 8.228], [0.969, 8.95, 8.102], [6.674, 5.241, 5.227], [6.247, 7.693, 23.346], [1.52, 9.837, 13.629], [10.203, 5.954, 23.72], [7.933, 4.985, 14.728], [7.769, 9.564, 18.397], [9.638, 2.434, 20.116], [2.145, 9.45, 23.767], [4.95, 9.442, 23.716], [2.464, 4.195, 21.943], [10.244, 4.206, 21.757], [3.748, 9.429, 20.1], [6.219, 2.37, 19.189], [2.146, 5.944, 23.761], [7.72, 0.696, 21.956], [6.246, 0.693, 23.343], [7.392, 9.447, 23.773], [10.027, 4.268, 19.396], [10.25, 0.697, 21.76], [10.455, 5.778, 15.02], [10.196, 2.458, 23.711], [2.469, 0.695, 21.952], [1.075, 9.241, 19.901], [5.0, 7.687, 21.758], [7.722, 7.7, 21.962], [2.51, 9.435, 18.416], [6.913, 7.705, 18.356], [2.018, 1.156, 15.62], [4.993, 4.192, 21.75], [2.14, 2.449, 23.762], [1.302, 0.701, 18.383], [4.977, 0.754, 19.634], [8.988, 9.474, 20.142], [9.427, 4.534, 16.164], [10.252, 7.711, 21.767], [3.976, 0.354, 17.961], [7.716, 4.201, 21.95], [3.584, 5.944, 22.233], [7.387, 2.446, 23.762], [8.834, 5.95, 22.246], [0.996, 4.199, 23.34], [2.701, 6.061, 18.258], [4.999, 0.689, 21.755], [9.225, 6.151, 17.354], [4.949, 5.938, 23.712], [5.272, 7.702, 19.657], [9.007, 0.807, 18.152], [10.431, 7.628, 19.451], [3.764, 7.3, 15.072], [4.945, 2.445, 23.709], [8.897, 2.53, 16.011], [1.011, 5.739, 19.406], [1.002, 7.7, 23.35], [0.996, 0.699, 23.345], [3.794, 5.968, 20.067], [3.585, 9.446, 22.239], [7.392, 5.943, 23.771], [8.829, 2.45, 22.237], [6.249, 5.68, 19.662], [10.202, 9.458, 23.731], [3.58, 2.446, 22.232], [3.812, 2.408, 20.163], [3.871, 4.318, 17.993], [6.25, 9.638, 19.762], [7.436, 2.184, 17.404], [8.161, 7.622, 14.774], [6.242, 4.194, 23.338], [10.336, 0.508, 19.721], [8.838, 9.45, 22.251], [2.47, 7.698, 21.955], [4.961, 4.025, 19.628], [3.933, 7.742, 18.161], [8.977, 6.021, 19.984], [5.026, 5.661, 14.606], [6.467, 5.609, 16.854], [9.412, 8.529, 17.914], [2.95, 5.91, 16.225], [8.225, 4.021, 18.219], [0.293, 9.8, 15.911], [0.234, 1.519, 16.722], [4.739, 0.694, 15.969], [6.695, 0.238, 17.119], [5.621, 8.062, 15.29], [6.681, 6.343, 15.182], [0.115, 7.841, 12.501], [9.24, 5.78, 13.167], [10.02, 7.741, 16.005], [7.539, 5.912, 18.347], [5.77, 2.608, 16.446], [2.478, 7.4, 13.598], [6.778, 9.037, 13.576], [0.303, 3.668, 17.562], [1.372, 7.711, 17.853], [4.351, 4.055, 15.803]]}, "structure_after_r2SCAN": {"cell_angstrom": [10.5, 10.5, 29.0], "elements": "O Si O O O O O O Si Si O O O Si O O O Si O O Si O O O Si Si O Si Si Si Si O O O O O O Si Si O Si O Si O O O O O Si Si O O O Si O O O Si O O Si O Si O O Si Si O O O O O Hf O O O Hf O O O O O O O O O Hf O Hf O O O O O O O Hf O O O O O Hf O Hf O O O Hf O Hf Hf Hf O O O Hf O Hf Hf O O O Hf Hf O Hf O Hf O O Hf O O O Hf O Hf Hf Hf O Hf O O O O O O O O Lu Lu O O Ti O Lu Lu Ti O O Lu O O Lu", "tags": "110000110001111101010001101100011000100010010101110001001001010101101000212111222211222212122122111221111212222212121111211221222122111112122111111111111111111111111", "positions_angstrom": [[0.074, 2.376, 10.26], [0.709, 1.234, 9.312], [7.84, 9.416, 5.695], [8.157, 5.403, 7.484], [1.144, 0.239, 5.942], [3.814, 4.537, 5.682], [6.411, 8.569, 10.194], [6.525, 0.742, 9.786], [5.002, 1.686, 6.217], [2.759, 5.348, 6.645], [5.724, 2.92, 5.471], [5.113, -0.167, 14.07], [4.174, 9.892, 9.738], [2.989, 10.117, 10.835], [8.045, 2.512, 11.351], [6.757, 4.596, 12.251], [7.448, 3.324, 8.993], [9.475, 3.301, 11.033], [1.737, 1.59, 8.064], [2.257, 8.566, 15.833], [8.158, 5.497, 5.857], [0.932, 2.723, 5.744], [3.029, 6.828, 6.063], [9.281, 4.614, 9.994], [9.042, 8.155, 11.59], [9.995, 9.21, 8.747], [9.68, 8.691, 10.216], [1.166, 9.572, 15.085], [6.322, 9.556, 6.261], [4.019, 7.942, 6.679], [8.679, 4.283, 8.534], [5.605, 5.981, 9.944], [9.923, 3.945, 12.419], [1.177, 5.092, 6.544], [6.14, 9.698, 7.879], [0.122, 8.522, 5.699], [3.636, 1.9, 14.33], [4.744, 5.787, 8.541], [5.435, 4.437, 5.926], [9.903, 0.354, 8.797], [6.528, 3.102, 11.724], [5.652, 0.36, 5.601], [0.051, 3.935, 6.322], [5.798, 2.076, 12.785], [9.838, 3.474, 7.716], [5.5, 2.98, 10.402], [8.956, 8.503, 7.735], [2.375, 8.667, 11.332], [1.449, 8.12, 12.551], [6.234, 2.235, 9.15], [4.578, 7.365, 8.116], [5.369, 8.294, 5.847], [9.338, 4.465, 5.368], [6.342, 7.077, 10.919], [8.583, 6.984, 5.456], [2.973, 9.179, 6.588], [1.694, 0.377, 10.274], [1.333, 9.26, 6.545], [5.412, 1.902, 7.762], [3.666, 0.51, 12.012], [9.041, 8.372, 6.113], [5.649, 7.288, 12.352], [1.845, 1.586, 6.444], [8.01, 6.849, 11.272], [5.596, 4.886, 7.488], [4.552, 1.144, 13.213], [5.781, 9.842, 9.426], [3.397, 1.702, 6.034], [8.238, 9.106, 12.574], [3.217, 5.222, 8.228], [0.969, 8.95, 8.102], [6.674, 5.241, 5.227], [5.449, 6.956, 23.185], [1.268, 9.437, 13.499], [9.405, 5.217, 23.559], [7.352, 4.393, 14.771], [6.987, 8.855, 18.266], [8.82, 1.702, 19.957], [1.347, 8.714, 23.606], [4.152, 8.705, 23.555], [1.666, 3.458, 21.782], [9.446, 3.469, 21.595], [2.978, 8.678, 19.944], [5.5, 1.677, 19.139], [1.348, 5.208, 23.6], [6.922, -0.041, 21.794], [5.448, -0.044, 23.182], [6.594, 8.71, 23.612], [9.255, 3.569, 19.303], [9.453, -0.04, 21.598], [9.876, 5.201, 14.998], [9.398, 1.721, 23.549], [1.672, -0.042, 21.791], [0.29, 8.495, 19.718], [4.203, 6.95, 21.597], [6.924, 6.963, 21.801], [1.772, 8.731, 18.268], [6.166, 6.999, 18.205], [1.52, 0.557, 15.608], [4.195, 3.455, 21.589], [1.342, 1.712, 23.601], [0.559, -0.011, 18.259], [4.275, 0.037, 19.479], [8.2, 8.752, 19.986], [8.835, 3.92, 16.054], [9.454, 6.974, 21.606], [3.223, -0.331, 17.856], [6.918, 3.464, 21.789], [2.786, 5.207, 22.072], [6.589, 1.71, 23.6], [8.036, 5.213, 22.085], [0.198, 3.462, 23.179], [1.951, 5.341, 18.088], [4.201, -0.048, 21.594], [8.489, 5.495, 17.265], [4.151, 5.201, 23.551], [4.505, 6.97, 19.503], [8.294, 0.094, 17.974], [9.633, 6.892, 19.274], [3.234, 6.798, 15.069], [4.147, 1.708, 23.548], [8.238, 1.882, 15.915], [0.242, 5.054, 19.254], [0.204, 6.963, 23.189], [0.199, -0.038, 23.183], [3.004, 5.269, 19.904], [2.788, 8.709, 22.077], [6.594, 5.206, 23.61], [8.032, 1.714, 22.075], [5.462, 4.951, 19.446], [9.404, 8.721, 23.57], [2.782, 1.709, 22.071], [3.048, 1.67, 20.004], [3.107, 3.615, 17.843], [5.489, 8.886, 19.653], [6.795, 1.528, 17.324], [7.671, 7.005, 14.592], [5.444, 3.457, 23.177], [9.566, -0.232, 19.56], [8.04, 8.713, 22.089], [1.672, 6.961, 21.794], [4.197, 3.276, 19.473], [3.205, 7.023, 17.972], [8.213, 5.307, 19.877], [4.435, 5.182, 14.34], [5.64, 4.949, 16.625], [8.674, 7.903, 17.738], [2.375, 5.306, 16.055], [7.488, 3.354, 18.091], [-0.327, 9.233, 15.63], [-0.416, 0.894, 16.606], [3.99, 0.266, 15.911], [5.888, -0.378, 17.126], [5.14, 7.478, 15.203], [6.069, 5.748, 14.91], [-0.088, 7.51, 12.312], [8.572, 5.358, 13.07], [9.462, 7.124, 15.928], [6.726, 5.204, 18.102], [5.097, 2.04, 16.476], [2.252, 7.025, 13.414], [6.469, 8.644, 13.666], [-0.38, 2.976, 17.507], [0.612, 6.996, 17.652], [3.85, 3.61, 15.7]]}, "run_times": ["melt and quench of 2 cells with the learned potential PET-MAD, 64 runs (165 atoms): 2,186 to 5,502 s each on 4 vCPUs (AMD EPYC, Intel Xeon).", "r²SCAN relaxation, 128 runs (165 atoms): 105 to 862 s each on 16 vCPUs (AMD EPYC, Intel Xeon).", "HSE06 single point, 4 runs (165 atoms): 472 to 562 s each on 16 vCPUs (AMD EPYC)."]}